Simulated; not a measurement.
{"formula": "Bi5CuS8", "space_group": "C2", "property": "refractive index and optical absorption", "method": {"name": "r²SCAN by independent particles, moved to HSE06's gap, without excitons, local fields, phonons or spin–orbit coupling", "program": "dft", "known_error": "In our test on PbTe, whose gap spin–orbit coupling nearly closes, this method falsely made it a solar cell of 28% efficiency."}, "notes": ["The onsets share the error of HSE06's gap. In our tests on 56 compounds of Tl, Pb or Bi, HSE06 without spin–orbit coupling missed the measured gap by 0.5 eV on average, and was usually too wide.", "Coordinates of k are in the reciprocal axes of the conventional cell.", "The remaining notes are on the crystal's structure and ground state.", "r²SCAN puts Cu's and Ag's filled d levels too high, so such a compound's gap is typically 0.6 to 1.1 eV too narrow, and can close.", "With spin–orbit coupling a gap in r²SCAN is usually too narrow, so it needn't be nearer the real one than the gap without."], "caution": "Some of these results are doubtful; see the notes after them.", "values": {"refractive_index_at_long_wavelengths": 3.5, "electronic_permittivity": 12.2, "refractive_index_at_589_nm": 4.43, "refractive_index_at_589_nm_by_polarisation": {"nearly perpendicular to the ab plane": 4.09, "at 7° from a": 4.43, "along b": 4.74}, "birefringence_at_long_wavelengths": 0.278, "birefringence_at_589_nm": 0.646, "abbe_number": null, "onset_of_direct_absorption_at_1_per_μm_eV": 1.57, "onset_above_band_gap_eV": 0.78, "onset_of_direct_absorption_at_10_per_μm_eV": 2.13, "direct_absorption_at_589_nm_per_μm": 8.9, "efficiency_of_an_ideal_solar_cell_0.5_μm_thick_by_direct_absorption_percent": 13.3}, "structure": {"cell": {"a": 13.155, "b": 4.054, "c": 14.283, "beta": 114.47}, "sites": [["Bi", "2a", 0, 0, 0], ["Bi", "4c", 0.1561, 0.5033, 0.8447], ["Bi", "4c", 0.2154, 0.5461, 0.3655], ["Cu", "2b", 0, 0.7221, 0.5], ["S", "4c", 0.0061, 0.9959, 0.8052], ["S", "4c", 0.1259, 1.0018, 0.4523], ["S", "4c", 0.1424, 0.5185, 0.6531], ["S", "4c", 0.1631, 0.4933, 0.0681]], "relaxed_in": "r²SCAN", "starting_structure": "a calculated one from the Materials Project"}, "ground_state": {"method": "r²SCAN", "program": "dft", "energy_above_hull_meV_per_atom": 11, "magnetic_order": "none"}, "notes_on_the_results": {"notes": ["Spin–orbit coupling takes much of HSE06's gap, so this spectrum, which lacks it, may be far from the real one.", "Every transition is moved up by 0.52 eV, which makes the least direct gap 0.84 eV, as in HSE06. The band gap in HSE06 is 0.79 eV, and without phonons nothing is absorbed between the two.", "The transition across r²SCAN's least direct gap, at the zone-boundary point k = (1, 0, −0.5), is weak: its Kane energy 2|p|²/m is 0.02 eV, as a mean over polarisations. The first transition at that point whose mean Kane energy is 1 eV or more lies 1.65 eV higher.", "Direct absorption that is under 1 per μm, but can still matter in a thick piece, begins at the least direct gap of 0.84 eV.", "The polarisations' onsets lie close together: their spread, from where one reaches 1 per μm to where all do, is 0.08 eV.", "Up to 8 eV, the mean ε₂, smoothed, has a peak of 21 at 3.5 eV.", "Light of 589 nm lies above the direct gap, so the index there is the real part of a complex one, which we haven't tested and which can change fast with the wavelength. The mean index rises by 0.4627 from 656 to 486 nm, for an Abbe number of 7.4, which doesn't count, since the crystal absorbs at or near those wavelengths.", "Sunlight (AM1.5G) offers 55.4 mA/cm² above the band gap of 0.79 eV, of which a film 500 nm thick on a mirror, with no reflection at its front, absorbs 29.5 by direct transitions. With only the radiative loss of a perfect absorber with that gap, a film's efficiency would be 13.3%. That is as uncertain as the absorption near the edge.", "The shift exceeds the gap that it corrects, so the strength of the absorption near the edge is uncertain. If p, d or f levels of Bi form a band edge, spin–orbit coupling mixes them, which can brighten a weak or forbidden transition, though not one that parity forbids.", "Spin–orbit coupling, which is left out, narrows the least direct gap by 0.43 eV, and may move the onsets by as much. The absorption at 589 nm could then be much stronger. A solar cell's efficiency could be far from this one.", "Spin–orbit coupling may invert these bands, which would make this spectrum's edge false."]}, "run_times": {"this_property": ["HSE06 single point with band energies, 2 runs (14 atoms, 54 k-points, bands at 5 k-points): 70 to 76 s each on 16 vCPUs (AMD EPYC).", "HSE06 single point (14 atoms, 54 k-points): 3.4 min on 16 vCPUs (AMD EPYC).", "r²SCAN single point with independent-particle optics, 2 runs (14 atoms, 135 k-points): 18 s (1 k-point for the optics, 18 empty bands) and 4.6 min (64 empty bands) on 16 vCPUs (AMD EPYC).", "Together these used 2.9 vCPU-hours."]}}